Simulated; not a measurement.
{"formula": "KGdMnS3", "space_group": "Cmcm", "property": "relaxed structure and formation energy", "method": {"name": "r²SCAN+rVV10", "program": "dft"}, "notes": ["A learned potential took the relaxation's first steps, and DFT finished it. No distortion of lower symmetry was looked for, except any that an order of spins or orbitals brings, so the crystal may be unstable against one.", "The hull is built from a list of measured and predicted phases of these elements, in the same method. Most of those were relaxed by a learned potential and then loosely by DFT, which in a few left the potential's cell as it was.", "In our tests the cohesive energies of 22 transition metals missed by 0.4 eV per atom on average, and a compound carries its elements' errors in proportion.", "A label such as S1 counts that element's sites, in the structure's order.", "Our list of phases has no other structure of this formula, so none was compared.", "Its gap is called direct or indirect in the zone of the magnetic cell, which is twice as large as the crystal's primitive cell and folds its bands.", "Without a U, the gap in r²SCAN+rVV10 of a compound with moments on an open d shell can be several times too narrow.", "r²SCAN+rVV10 can choose the wrong magnetic order, or give one to a crystal that really has none."], "values": {"formation_energy_eV_per_atom": -1.772, "energy_above_hull_meV_per_atom": 36, "cohesive_energy_eV_per_atom": 4.76, "band_gap_eV": 1.97, "gap_is_direct": false, "least_direct_gap_eV": 2.01, "density_g_per_cm3": 3.86, "volume_Å3_per_atom": 24.91, "magnetic_order": "antiferromagnetic", "kind_of_order_is_decided_in_this_method": true, "net_moment_μB_per_formula_unit": 0.0, "dimensions_of_bonding": 3, "is_polar": false, "nearest_neighbours_Å": {"Mn–S": 2.34, "Gd–S": 2.77, "K–S": 3.22}, "neighbours": {"K": "8 S (2 at 3.22, 4 at 3.35 and 2 at 3.74 Å) and 2 Mn at 3.66 Å [1 more S at 4.41 Å]", "Gd": "6 S (4 at 2.77 and 2 at 2.81 Å) and 4 Mn at 3.39 Å [GdS₆ octahedron, angles 86 to 94°]", "Mn": "4 S (2 at 2.34 and 2 at 2.43 Å) and 4 Gd at 3.39 Å [MnS₄ tetrahedron, angles 107 to 115°]", "S1": "2 Mn at 2.43 Å (112° apart), 2 Gd at 2.81 Å and 2 K at 3.22 Å", "S2": "1 Mn at 2.34 Å, 2 Gd at 2.77 Å and 3 K (2 at 3.35 and 1 at 3.74 Å)"}, "lowest_mixture_of_other_formulas": [{"formula": "KGdS2", "space_group": "R-3m", "share_of_atoms": 0.667, "formation_energy_eV_per_atom": -2.161, "structure_is_from": "the Materials Project"}, {"formula": "MnS", "space_group": "F-43m", "share_of_atoms": 0.333, "formation_energy_eV_per_atom": -1.103, "structure_is_from": "the Materials Project"}], "energy_above_that_mixture_meV_per_atom": 36}, "structure": {"cell": {"a": 4.034, "b": 13.836, "c": 10.714}, "sites": [["K", "4c", 0, 0.2575, 0.25], ["Gd", "4a", 0, 0, 0], ["Mn", "4c", 0, 0.5366, 0.25], ["S", "4c", 0, 0.9391, 0.25], ["S", "8f", 0, 0.3728, 0.5655]], "relaxed_in": "r²SCAN+rVV10", "before_relaxation": {"source": "a calculated one from the Open Quantum Materials Database", "space_group": "Cmcm", "cell": {"a": 4.053, "b": 14.142, "c": 10.728}, "sites": [["K", "4c", 0, 0.2571, 0.25], ["Gd", "4a", 0, 0, 0], ["Mn", "4c", 0, 0.5368, 0.25], ["S", "4c", 0, 0.939, 0.25], ["S", "8f", 0, 0.3752, 0.5658]]}}, "notes_on_the_results": {"notes": ["Through its 6 S, Gd shares edges with 2 Gd and 4 Mn, and corners with 2 Gd (Gd–S–Gd 145°). Through its 4 S, Mn shares edges with 4 Gd, and corners with 2 Mn (Mn–S–Mn 112°). That count leaves out K.", "The formation energy is relative to bcc K, ferromagnetic hcp Gd, antiferromagnetic δ-Mn (lower in r²SCAN+rVV10 than its usual form) and orthorhombic S₈.", "The MnS in the mixture lies 13 meV per atom below its usual form, which is in space group Fm-3m (COD 9008675)."], "on_the_method": {"known_error": "On compounds with a large volume per atom in our tests, it missed measured formation enthalpies by 0.06 eV per atom and volumes by 1.7% on average. Its competing phases and elements may have used any of our builds. Put on one zero, their energies agreed within 0.13 meV per atom in nine of ten, but about one magnetic run in fifty ended in another state."}}, "run_times": {"relaxation_and_ground_state": ["The learned potential PET-OMat, first guess at the structure, which DFT may not use (12 atoms): 5 s on 4 vCPUs (AMD EPYC).", "r²SCAN+rVV10 single point, 7 runs (12 atoms, 48 k-points, spin-polarised): from 17 s to 27 s (both of those: light settings) on 4 vCPUs (Intel Xeon), summing to 2.5 min.", "r²SCAN+rVV10 single point, 8 runs (spin-polarised): from 8 s (24 atoms, 24 k-points, light settings) to 49 s (24 atoms, 72 k-points) on 16 vCPUs (Intel Xeon), summing to 2.4 min.", "r²SCAN+rVV10 relaxation, 2 runs (spin-polarised): 18 s (12 atoms, 48 k-points, 6 steps) and 45 s (24 atoms, 20 k-points, 5 steps) on 16 vCPUs (Intel Xeon).", "r²SCAN+rVV10 single point with band energies, 3 runs (24 atoms, 72 k-points, spin-polarised): from 58 s (bands at 10 k-points) to 2.1 min (bands at 32 k-points) on 16 vCPUs (Intel Xeon), summing to 5.2 min.", "Together these used 2.5 vCPU-hours."]}}